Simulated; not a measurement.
{"formula": "YInV2O8", "space_group": "I-4m2", "property": "band gap under pressure", "method": {"name": "r²SCAN, from cells of slightly less and more volume with the shape and atoms relaxed, at 0 K", "program": "dft", "known_error": "In our tests of r²SCAN on nine mostly stiff crystals without moments, the gap's dE/d ln V was on average 1.0 eV from the measured one and its dE/dP 7 meV per GPa, though a soft crystal's error per GPa can be many times that."}, "notes": ["The remaining notes are on the crystal's structure and ground state.", "In our tests on thirteen oxides of pentavalent V, the gap in r²SCAN was from 13% narrower than the measured one to 30% wider, and more often wider."], "caution": "Some of these results are doubtful; see the notes after them.", "structure": {"cell": {"a": 6.983, "c": 6.282}, "sites": [["Y", "2a", 0, 0, 0], ["In", "2c", 0, 0.5, 0.25], ["V", "2b", 0, 0, 0.5], ["V", "2d", 0, 0.5, 0.75], ["O", "8i", 0.1905, 0, 0.6718], ["O", "8i", 0.3134, 0, 0.0758]], "relaxed_in": "r²SCAN", "starting_structure": "a calculated one from the Alexandria database"}, "values": {"gap_slope_with_pressure_meV_per_GPa": 32.5, "gap_slope_with_log_volume_eV": -4.87, "least_direct_gap_slope_with_log_volume_eV": -4.87, "hydrostatic_bulk_modulus_GPa": 150}, "ground_state": {"method": "r²SCAN", "program": "dft", "energy_above_hull_meV_per_atom": 46, "band_gap_eV": 3.07, "magnetic_order": "none"}, "notes_on_the_results": {"notes": ["With 2% less and more volume (steps of 0.02 in ln V), and the shape and atoms relaxed, the pressure changes by +3.16 and −2.84 GPa, which is a bulk modulus of 150 GPa. Each 1% of volume changes a by 0.38% and c by 0.24%.", "The r²SCAN gap changes by +95 meV when squeezed and by −100 meV when stretched, so dE/d ln V is −4.87 eV and dE/dP is 32.5 meV per GPa.", "The gap stays direct, so the least direct gap has nearly the same slope.", "Its elastic constants didn't settle whether the structure is mechanically stable, and these results are for it with its symmetry kept."]}, "run_times": {"this_property": ["r²SCAN relaxation in a fixed cell, 5 runs (12 atoms, 256 k-points): from 4 s (1 step) to 9 s (4 steps) on 16 vCPUs (AMD EPYC), summing to 29 s.", "r²SCAN single point with band energies, 3 runs (12 atoms, 4×4×4 k-mesh, bands at 38 k-points): 16 s each on 4 vCPUs (Intel Xeon), summing to 48 s.", "Together these used 11 vCPU-minutes."]}}